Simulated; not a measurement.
{"material": "amorphous Ge₅₀Te₅₀", "family": "selector and phase-change alloys", "design": {"base": "Ge", "second": "Te", "second_percent": 50, "third": null, "third_percent": 0, "fourth": null, "fourth_percent": 0}, "nominal_atomic_percent": {"Ge": 50.0, "Te": 50.0}, "method": "One cell of this glass, which learned potentials quenched from the melt and DFT then relaxed. One cell's values scatter about the glass's. The melts were cooled under a load, which was chosen to bring six trial glasses near their measured densities. So fast a quench leaves more disorder than a real glass has, and the composition may really crystallise or unmix. The cells were relaxed in r²SCAN+rVV10 at one k-point, without spin, first by VASP and then more tightly by our DFT code, which moved this cell's atoms by up to 0.76 Å. The density, the neighbours, the spectrum and HSE06's levels are our DFT code's, of the cells as it left them. The moduli, the formation energy and any dielectric constant are VASP's, of the cells as VASP had left them. A cell counts as relaxed if no force is over 0.15 eV/Å. A learned potential proposes how the ions follow a strain or a field, and directions in which it slides are pinned. That can leave one cell's modulus a fifth too high. The moduli are Voigt's averages, an upper bound. Neighbours are counted within 0.4 Å of the sum of their covalent radii but not across four-membered rings, and their means are over the atoms. The mean bond length averages each kind of bond's median. The formation energy is from the elements' crystals and molecules, whose runs had their own cutoff and k-meshes, with no correction. The electrons' responses are plain r²SCAN's. The spectrum is our DFT code's, of independent electrons on a 2×2×2 mesh, with the empty bands raised by HSE06's shift. Tauc's line is fitted where α is 100,000 to 400,000 per cm. The index is at 1550 nm, from that spectrum alone. The index leaves out the defects' absorption, below the Tauc gap or under 0.25 eV in r²SCAN. A nearly gapless cell's index can be a fifth from the others'. In plain r²SCAN this cell's gap is 0.37 eV at Γ, but 0.04 eV on the spectrum's mesh, so a gap at Γ overstates its band gap.", "check_against_measurements": {"summary": "Against measurements on chalcogenide films and glasses, this method's mean error, and its root-mean-square error in a change, were: density 3% low and 4% (32 cases, and 1 with no value); Young's modulus 14% low and 20% (32 cases); index 7% high and 11% (18 cases); dielectric constant κ 4% high and 24% (8 cases, and 2 with no value); Tauc gap 22% low and 29% (27 cases). Over amorphous materials of all sorts, they were 1% high and 2% for 50 bond lengths, and 1% high and 13% for 53 coordination numbers. Between like materials the Tauc gap did no better than predicting no change. There were too few cases to judge dielectric constant κ. No formation energy or thermal conductivity was compared. The check didn't have our DFT code's relaxation, spectra and levels, so the errors with those are untested.", "properties": {"density": {"bar": "met", "least_change_taken_as_resolved": "10%"}, "Young's modulus": {"bar": "missed, with an error in a change of 20%, against a bar of 13% and 44% for predicting no change", "least_change_taken_as_resolved": "22%"}, "refractive index": {"bar": "missed, with an error in a change of 11%, against a bar of 3.5% and 22% for predicting no change", "least_change_taken_as_resolved": "13%"}, "mean bond length": {"bar": "missed, with an error in a change of 2.7% among films, against a bar of 2% and 22% for predicting no change", "least_change_taken_as_resolved": "4%"}, "mean coordination number": {"bar": "missed, with an error in a change of 13% (15% among films), against a bar of 10% and 69% for predicting no change", "least_change_taken_as_resolved": "17%"}}, "failed": {"Tauc gap, between like materials": "an error in a change of 29%, against a bar of 9% and 24% for predicting no change"}}, "atoms_in_the_cell": {"Ge": 50, "Te": 50}, "density_g_per_cm3": 5.65, "youngs_modulus_gpa": null, "mean_coordination": 3.06, "mean_bond_length_angstrom": 2.715, "formation_energy_ev_per_atom": 0.071, "refractive_index": 4.603, "tauc_gap_ev": 0.515, "bulk_modulus_gpa": null, "shear_modulus_gpa": null, "hse06_gap_between_levels_at_gamma_ev": 0.496, "failures": ["It gave no response to a field. As VASP had left it, its gap in r²SCAN is under 0.25 eV, which is too narrow for a finite field."], "structure_from_the_learned_potential": {"cubic_cell_side_angstrom": 14.274, "positions_angstrom": {"Ge": [[12.263, 7.885, 11.346], [1.838, 10.908, 3.783], [5.854, 12.688, 0.219], [0.285, 8.774, 11.126], [2.646, 6.659, 4.844], [13.005, 0.809, 11.436], [4.632, 11.6, 6.228], [2.21, 12.962, 9.592], [14.244, 14.199, 9.411], [9.042, 11.722, 7.39], [9.754, 2.387, 10.138], [11.065, 5.799, 0.766], [4.405, 7.623, 12.388], [14.055, 5.072, 5.638], [9.375, 13.177, 0.267], [9.545, 10.825, 3.097], [11.296, 11.505, 13.592], [3.603, 7.126, 9.917], [11.461, 3.194, 1.471], [12.224, 12.915, 8.807], [3.45, 13.282, 0.868], [7.151, 2.637, 7.299], [2.071, 0.443, 6.146], [7.975, 3.891, 13.471], [13.333, 3.963, 8.078], [1.945, 5.297, 12.537], [0.841, 4.182, 2.017], [12.885, 6.86, 13.596], [5.973, 6.409, 6.876], [13.656, 14.216, 0.423], [5.601, 13.889, 6.621], [10.432, 6.297, 4.601], [5.333, 13.51, 10.369], [9.575, 5.698, 7.379], [12.687, 12.615, 2.143], [14.052, 8.643, 3.94], [4.044, 5.43, 0.694], [4.352, 2.189, 12.731], [8.006, 8.675, 5.206], [3.855, 9.347, 2.424], [1.048, 1.531, 13.068], [8.472, 8.287, 13.448], [1.741, 0.218, 3.623], [5.707, 10.517, 10.442], [9.537, 1.768, 7.737], [8.403, 1.553, 12.219], [5.111, 1.493, 2.936], [10.558, 9.246, 8.086], [1.927, 10.508, 10.283], [7.957, 4.454, 1.68]], "Te": [[12.13, 10.092, 1.476], [12.162, 3.321, 10.562], [0.865, 8.25, 13.643], [10.759, 13.787, 6.703], [14.117, 1.383, 7.213], [7.078, 12.394, 12.134], [3.698, 10.316, 12.266], [8.983, 6.911, 2.237], [12.923, 10.487, 8.352], [1.979, 11.047, 1.069], [2.336, 2.991, 11.019], [1.03, 6.392, 10.13], [4.925, 7.909, 5.02], [6.814, 8.105, 11.251], [10.679, 13.611, 10.799], [3.975, 1.453, 7.583], [10.356, 9.71, 11.801], [13.672, 12.265, 12.739], [5.558, 4.775, 12.81], [11.167, 3.507, 6.529], [7.658, 10.869, 1.096], [1.867, 7.459, 2.464], [12.874, 6.167, 3.325], [6.139, 1.828, 10.684], [7.081, 0.871, 4.855], [11.298, 1.148, 13.975], [8.249, 4.504, 9.409], [13.876, 4.381, 13.584], [5.426, 7.835, 0.846], [7.545, 4.742, 5.611], [2.603, 2.427, 0.905], [0.709, 7.563, 6.379], [7.608, 8.214, 7.852], [2.21, 4.09, 4.792], [7.624, 11.362, 5.128], [3.378, 9.3, 8.439], [5.543, 4.296, 2.717], [2.833, 13.816, 12.561], [10.279, 13.434, 2.875], [14.015, 12.64, 4.398], [7.433, 13.612, 8.535], [2.017, 12.194, 7.008], [9.438, 2.925, 3.144], [3.941, 12.72, 3.86], [4.282, 5.141, 8.332], [10.848, 8.941, 5.348], [13.422, 2.279, 3.003], [6.75, 0.828, 0.822], [11.701, 6.865, 8.976], [9.676, 5.756, 12.655]]}}, "structure_relaxed_by_dft": {"cubic_cell_side_angstrom": 14.33, "positions_angstrom": {"Ge": [[12.253, 8.017, 11.402], [2.009, 10.915, 3.883], [5.91, 12.663, 0.246], [0.262, 8.902, 11.212], [2.536, 6.853, 4.867], [13.349, 0.845, 11.327], [5.168, 11.498, 6.338], [2.558, 13.43, 9.1], [0.223, 0.157, 9.208], [9.333, 11.908, 7.514], [9.853, 2.313, 10.144], [10.91, 5.837, 0.687], [4.295, 7.685, 12.279], [13.985, 5.419, 5.892], [9.619, 13.554, 14.316], [9.437, 10.705, 2.879], [11.364, 11.673, 13.459], [3.426, 7.212, 9.844], [11.807, 3.311, 1.559], [12.587, 13.094, 8.594], [3.519, 13.357, 0.911], [7.211, 2.685, 7.405], [2.378, 14.187, 5.33], [8.068, 3.833, 13.516], [13.358, 4.051, 8.247], [2.022, 5.462, 12.704], [0.799, 4.141, 2.583], [12.763, 6.899, 13.663], [5.955, 6.537, 7.005], [13.737, 14.032, 0.595], [5.82, 13.899, 6.717], [10.278, 6.012, 4.468], [5.54, 13.39, 10.399], [9.454, 5.849, 7.612], [12.533, 12.418, 2.183], [13.862, 8.591, 3.616], [4.053, 5.197, 0.599], [4.464, 2.005, 12.996], [8.104, 8.774, 5.271], [3.816, 9.278, 2.352], [0.944, 1.478, 13.238], [8.422, 8.319, 13.354], [1.108, 0.403, 2.647], [5.762, 10.537, 10.479], [9.659, 1.848, 7.677], [8.466, 1.447, 12.207], [5.154, 1.407, 2.986], [10.696, 9.355, 8.186], [1.846, 10.786, 10.325], [8.029, 4.467, 1.662]], "Te": [[11.744, 10.013, 1.27], [12.248, 3.291, 10.707], [0.444, 8.553, 13.847], [10.97, 13.971, 6.57], [0.024, 1.756, 7.196], [7.224, 12.269, 12.247], [3.735, 10.33, 12.291], [8.872, 7.019, 2.159], [13.089, 10.556, 8.434], [2.061, 11.095, 1.136], [2.396, 3.075, 11.394], [0.943, 6.431, 10.313], [4.877, 7.961, 5.04], [6.732, 8.034, 11.183], [11.094, 13.733, 10.716], [3.799, 1.129, 7.352], [10.316, 9.834, 11.71], [13.915, 12.298, 12.881], [5.673, 4.645, 12.828], [11.183, 3.784, 6.641], [7.104, 10.648, 1.461], [1.838, 7.358, 2.387], [12.78, 6.017, 3.327], [6.069, 1.685, 10.817], [7.154, 0.971, 4.935], [11.529, 1.155, 14.144], [8.248, 4.468, 9.546], [14.083, 4.582, 13.926], [5.218, 7.68, 0.581], [7.485, 4.813, 5.717], [2.464, 2.326, 1.276], [0.563, 8.025, 6.193], [7.62, 8.387, 7.918], [2.092, 4.305, 5.251], [7.789, 11.462, 5.322], [3.273, 9.451, 8.461], [5.589, 4.237, 2.66], [2.811, 13.882, 12.672], [10.092, 13.356, 2.715], [13.847, 12.084, 4.414], [7.675, 13.736, 8.673], [1.821, 12.033, 6.93], [9.641, 3.114, 3.201], [4.261, 12.645, 4.026], [4.392, 5.149, 8.561], [10.856, 8.777, 5.461], [13.488, 2.12, 3.537], [6.772, 0.822, 0.836], [11.765, 6.953, 9.065], [9.633, 5.832, 12.625]]}}, "structure_as_vasp_had_left_it": {"cubic_cell_side_angstrom": 14.364, "positions_angstrom": {"Ge": [[12.292, 7.975, 11.375], [2.063, 11.026, 3.858], [5.852, 12.694, 0.174], [0.274, 8.853, 11.206], [2.582, 6.848, 4.893], [13.245, 0.825, 11.436], [4.86, 11.675, 6.349], [2.321, 13.131, 9.522], [0.075, 14.339, 9.369], [9.215, 11.851, 7.5], [9.868, 2.294, 10.154], [10.972, 5.831, 0.643], [4.34, 7.687, 12.46], [13.994, 5.457, 5.786], [9.377, 13.255, 0.324], [9.536, 10.774, 3.151], [11.328, 11.556, 13.661], [3.57, 7.197, 9.943], [11.784, 3.255, 1.464], [12.452, 13.014, 8.751], [3.452, 13.401, 0.958], [7.279, 2.641, 7.328], [2.139, 0.377, 5.838], [8.031, 3.835, 13.541], [13.462, 4.01, 8.179], [2.002, 5.347, 12.692], [0.815, 4.232, 2.386], [12.822, 6.881, 13.623], [6.008, 6.449, 6.992], [13.616, 14.163, 0.42], [5.733, 14.029, 6.639], [10.388, 6.181, 4.467], [5.461, 13.509, 10.33], [9.548, 5.786, 7.523], [12.622, 12.551, 2.141], [14.091, 8.689, 3.635], [4.117, 5.32, 0.725], [4.394, 2.043, 12.904], [8.049, 8.753, 5.325], [3.869, 9.379, 2.4], [0.953, 1.532, 13.329], [8.425, 8.286, 13.446], [1.243, 0.39, 3.256], [5.776, 10.566, 10.479], [9.706, 1.79, 7.697], [8.432, 1.451, 12.205], [5.215, 1.329, 2.978], [10.712, 9.323, 8.219], [1.913, 10.637, 10.28], [8.064, 4.474, 1.666]], "Te": [[12.017, 10.03, 1.49], [12.3, 3.271, 10.627], [0.497, 8.511, 13.83], [10.952, 13.875, 6.663], [14.26, 1.457, 7.204], [7.161, 12.381, 12.179], [3.735, 10.381, 12.288], [8.972, 7.04, 2.149], [13.109, 10.552, 8.359], [2.02, 11.13, 1.122], [2.327, 2.992, 11.262], [1.011, 6.404, 10.312], [4.939, 7.923, 5.07], [6.746, 8.082, 11.267], [10.957, 13.72, 10.841], [4.019, 1.566, 7.257], [10.358, 9.751, 11.828], [13.793, 12.252, 12.896], [5.617, 4.693, 12.911], [11.279, 3.662, 6.61], [7.634, 10.873, 1.105], [1.938, 7.394, 2.388], [12.857, 6.231, 3.258], [6.079, 1.765, 10.747], [7.241, 0.902, 4.86], [11.294, 1.104, 14.195], [8.297, 4.452, 9.472], [14.026, 4.507, 13.901], [5.441, 7.925, 0.707], [7.591, 4.791, 5.659], [2.582, 2.595, 1.096], [0.631, 7.986, 6.268], [7.649, 8.294, 7.963], [2.039, 4.309, 5.133], [7.694, 11.435, 5.296], [3.344, 9.376, 8.432], [5.658, 4.213, 2.696], [2.708, 13.914, 12.752], [10.249, 13.425, 2.949], [14.088, 12.578, 4.325], [7.603, 13.763, 8.603], [2.017, 12.308, 6.984], [9.682, 3.11, 3.184], [4.233, 12.721, 3.93], [4.373, 5.119, 8.501], [10.828, 8.881, 5.444], [13.566, 2.261, 3.477], [6.832, 0.765, 0.796], [11.814, 6.898, 9.044], [9.652, 5.775, 12.632]]}}, "notes_on_the_results": {"why_null": "Values of youngs_modulus_gpa, bulk_modulus_gpa and shear_modulus_gpa that aren't known to be sound are left out."}, "run_times": ["melt and quench on a learned NEP in LAMMPS, and an anneal on PET-MAD-S 1.6, 6 runs (100 atoms): 728 to 1,445 s each on 4 vCPUs (AMD EPYC, Intel Xeon).", "r²SCAN+rVV10 relaxation in our DFT code, 6 runs (100 atoms): 80 to 363 s each on 8 vCPUs (Intel Xeon).", "r²SCAN optical spectrum and HSE06 levels in our DFT code, 6 runs (100 atoms): 109 to 497 s each on 16 vCPUs (AMD EPYC, Intel Xeon)."]}